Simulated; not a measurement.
{"formula": "Sr4Pt2Bi5", "space_group": "P2/m", "property": "electric field gradients and quadrupole couplings", "method": {"name": "r²SCAN+rVV10", "program": "dft", "known_error": "These runs use's own PAW data, which differ from the ground state's."}, "notes": ["Spin–orbit coupling is left out, which can move the gradients at and beside Pt and Bi. In our tests it moved some heavy elements' by next to nothing, and Bi's in Bi₂Se₃ by over half.", "We haven't compared a gradient at Pt with measurement, so the known error doesn't cover it."], "caution": "Some of these results are doubtful; see the notes after them.", "structure": {"cell": {"a": 7.839, "b": 4.624, "c": 9.406, "beta": 91.12}, "sites": [["Sr", "2m", 0.2708, 0, 0.5889], ["Sr", "2m", 0.2825, 0, 0.1366], ["Pt", "2n", 0.4152, 0.5, 0.3749], ["Bi", "1b", 0, 0.5, 0], ["Bi", "2n", 0.069, 0.5, 0.3411], ["Bi", "2n", 0.3829, 0.5, 0.8619]], "relaxed_in": "r²SCAN+rVV10", "starting_structure": "a calculated one from the Alexandria database"}, "values": {"sites": {"Sr1": {"Vzz_1e21_V_per_m2": -4.48, "asymmetry": 0.26, "isotope": "87Sr", "quadrupole_coupling_size_MHz": 33.0, "highest_NQR_line_MHz": 5.47}, "Sr2": {"Vzz_1e21_V_per_m2": -2.28, "asymmetry": 0.72, "isotope": "87Sr", "quadrupole_coupling_size_MHz": 16.8, "highest_NQR_line_MHz": 2.69}, "Pt": {"Vzz_1e21_V_per_m2": 28.1, "asymmetry": 0.54}, "Bi1": {"Vzz_1e21_V_per_m2": -82.2, "asymmetry": 0.99, "isotope": "209Bi", "quadrupole_coupling_size_MHz": 839, "highest_NQR_line_MHz": 128}, "Bi2": {"Vzz_1e21_V_per_m2": 72.4, "asymmetry": 0.61, "Vzz_axis": "at 77° to its shortest bond (to Pt)", "isotope": "209Bi", "quadrupole_coupling_size_MHz": 738, "highest_NQR_line_MHz": 119}, "Bi3": {"Vzz_1e21_V_per_m2": -63.1, "asymmetry": 0.71, "Vzz_axis": "along b", "isotope": "209Bi", "quadrupole_coupling_size_MHz": 644, "highest_NQR_line_MHz": 103}}}, "ground_state": {"method": "r²SCAN+rVV10", "program": "dft", "energy_above_hull_meV_per_atom": 55, "magnetic_order": "none"}, "notes_on_the_results": {"notes": ["The gradients are for atoms at rest. Vzz is the tensor's principal value of largest size. A coupling is the size of eQVzz/h, for the isotope's tabulated quadrupole moment Q (Stone, IAEA, INDC(NDS)-0833, 2021, and for Bi arXiv:2503.19488). A site's number counts its element's sites in the structure's order.", "By Löwdin's projections in the DFT code, Bi1's p orbital along the axis of Vzz holds 1.39 electrons, and the two across it 0.98 each on average; Bi2's p orbital along the axis of Vzz holds 0.94 electrons, and the two across it 1.27 each on average; Bi3's p orbital along the axis of Vzz holds 1.37 electrons, and the two across it 1.04 each on average. These counts move charge from anions to cations, so they compare only between sites with like neighbours, and to about 0.03 electron. In our tests such counts followed large changes of a gradient, but not always those of about 10%.", "The gradient at Pt is what is left of large parts that cancel.", "At Sr1, Sr2 and Pt, a coarser mesh of k-points may change the gradient by up to a quarter, or by 0.04 × 10²¹ V/m² where it is small.", "Where the asymmetry is near 1, Vzz's sign and axis say little."]}, "run_times": {"this_property": ["r²SCAN+rVV10 single point with electric field gradients (11 atoms, 540 k-points): 83 s on 4 vCPUs (Intel Xeon).", "r²SCAN+rVV10 single point with electric field gradients on a coarser k-mesh as a check (11 atoms, 256 k-points): 1.9 min on 4 vCPUs (Intel Xeon).", "r²SCAN+rVV10 single point (11 atoms, 256 k-points): 31 s on 16 vCPUs (AMD EPYC).", "Together these used 22 vCPU-minutes."]}}